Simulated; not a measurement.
{"formula": "C10H16CdN2O4S4", "space_group": "P-1", "property": "orbital make-up of the electronic states", "method": {"name": "r²SCAN+rVV10, with Löwdin's projections of the states", "program": "our DFT code", "known_error": "In our tests on 61 crystals, our DFT code and VASP agreed within 0.05 eV on a centre and 1 point on a share nine times in ten, but another choice of orbitals often changes a share by 10 to 60% of itself, and typically moves a centre by 0.1 eV, or by 0.3 for an early metal's d and 0.7 for a metal's p."}, "notes": ["Our DFT code projects the states on free atoms' orbitals, made orthogonal by Löwdin's method, and our own script averages over energy, so counts and shares are approximate.", "A shell's centre is the mean energy of the middle 80% of its filled states, over all its element's atoms, and its marks are the means around their 10% and 90% points. Its count includes its share of the bonds, so a formally empty shell has one too.", "What a shell has below the lowest energy that is counted, as in the 2s bands of N, O and F, is left out, so its count can be short.", "In our tests against measurement (in arXiv:1505.05245 and arXiv:2007.11150), r²SCAN put the d states of Zn and Cd 1.6 to 3.2 eV too high.", "Energies are from the valence-band top, and states are counted down to −12 eV, or −17 for Cd 4d. A shell may have gaps between its marks, so its centre is a mean and needn't be a level. Weight in a distant band can pull a mark far out, and the centre too.", "The shares of the highest filled and the lowest empty state are means over any states that are degenerate with them. Those within 0.3 eV can differ, since a flatter band nearby can outweigh that state.", "The remaining notes are on the crystal's structure and ground state.", "The gap in r²SCAN+rVV10 is typically 20 to 30% too narrow, by our tests."], "caution": "Some of these results are doubtful; see the notes after them.", "values": {"filled_shells": {"N 2p": {"electrons_per_atom": 3.8, "centre_eV": -3.2, "lower_mark_eV": -6.5, "upper_mark_eV": -0.2}, "H 1s": {"electrons_per_atom": 0.7, "centre_eV": -5.11, "lower_mark_eV": -9.4, "upper_mark_eV": -2.4}, "Cd 4d": {"electrons_per_atom": 10.0, "centre_eV": -6.91, "lower_mark_eV": -7.9, "upper_mark_eV": -5.1}, "C 2p": {"electrons_per_atom": 2.9, "centre_eV": -4.5, "lower_mark_eV": -8.0, "upper_mark_eV": -2.3}, "O 2p": {"electrons_per_atom": 4.8, "centre_eV": -3.54, "lower_mark_eV": -7.1, "upper_mark_eV": -1.6}, "S 3p": {"electrons_per_atom": 3.0, "centre_eV": -3.05, "lower_mark_eV": -7.3, "upper_mark_eV": -0.2}}, "shares_within_0.3_eV_of_the_valence_band_top_percent": {"S 3p": 68, "N 2p": 24, "O 2p": 2, "C 2p": 1, "Cd 4d": 1, "the rest": 2}, "shares_within_0.3_eV_of_the_conduction_band_bottom_percent": {"C 2p": 20, "N 2p": 16, "S 3p": 5, "O 2p": 2, "H 1s": 1, "the rest": 56}, "shares_of_the_highest_filled_state_percent": {"S 3p": 66, "N 2p": 22, "Cd 4d": 4, "O 2p": 2, "C 2p": 1, "the rest": 4}, "shares_of_the_lowest_empty_state_percent": {"C 2p": 18, "N 2p": 14, "S 3p": 5, "O 2p": 2, "H 1s": 1, "the rest": 60}}, "structure": {"cell": {"a": 5.957, "b": 8.532, "c": 9.362, "alpha": 121.98, "beta": 99.22, "gamma": 93.58}, "sites": [["N", "2i", 0.3613, 0.1417, 0.1524], ["H", "2i", 0.018, 0.4406, 0.8013], ["H", "2i", 0.0156, 0.74, 0.4233], ["H", "2i", 0.3079, 0.4932, 0.3434], ["H", "2i", 0.3468, 0.4775, 0.0785], ["H", "2i", 0.4296, 0.1066, 0.7016], ["H", "2i", 0.3781, 0.4193, 0.778], ["H", "2i", 0.4388, 0.7326, 0.4727], ["H", "2i", 0.4215, 0.761, 0.0759], ["Cd", "1a", 0, 0, 0], ["C", "2i", 0.0993, 0.6773, 0.3148], ["C", "2i", 0.3315, 0.6228, 0.3466], ["C", "2i", 0.4435, 0.6007, 0.202], ["C", "2i", 0.4311, 0.7788, 0.2009], ["C", "2i", 0.4382, 0.807, 0.8038], ["O", "2i", -0.0102, 0.8138, 0.1203], ["O", "2i", 0.2145, 0.0366, 0.423], ["S", "2i", 0.1609, 0.729, 0.7355], ["S", "2i", 0.1673, 0.8497, 0.2677]], "relaxed_in": "r²SCAN+rVV10", "starting_structure": "a measured one from the Crystallography Open Database"}, "ground_state": {"method": "r²SCAN+rVV10", "program": "our DFT code", "energy_above_hull_meV_per_atom": 218, "magnetic_order": "none"}, "notes_on_the_results": {"notes": ["The rest of the states lies in shells that aren't named, such as most elements' outer s, or in no orbital, as between the atoms. At the conduction-band bottom it is so large that the named shells are a poor description. Most metals' empty p shells aren't projected on, so their neighbours' counts and shares take in part of that weight.", "The remaining notes are on the crystal's structure and ground state.", "Its volume ends 8% smaller than in the measured structure from which it began. The calculation leaves out thermal and zero-point expansion."]}, "run_times": {"this_property": ["Our DFT code, r²SCAN+rVV10 single point with density of states (37 atoms, 80 k-points, 490-point k-mesh for the density of states): 92 s on 16 vCPUs (AMD EPYC)."]}}